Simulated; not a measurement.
{"formula": "Nb2Co3Si", "space_group": "P6_3/mmc", "property": "a calculation that gave no result", "of": {"calculation": "magnetocrystalline anisotropy", "settings": {"functional": "r2SCAN", "self-consistent": false}}, "method": {"name": "magnetocrystalline anisotropy, for the crystal as relaxed in r²SCAN", "program": "dft"}, "notes": ["The remaining notes are on the crystal's structure and ground state.", "r²SCAN puts the magnetic metals Cr, Fe and Co too low in energy beside many of their compounds, so one that has been made can seem unstable, most of all where that element is among its competing phases."], "caution": "The crystal's structure or ground state is in some doubt; see the notes after the results.", "structure": {"cell": {"a": 4.823, "c": 7.507}, "sites": [["Nb", "4f", "1/3", "2/3", 0.0602], ["Co", "6h", 0.8305, 0.661, 0.25], ["Si", "2a", 0, 0, 0]], "relaxed_in": "r²SCAN", "starting_structure": "a calculated one from the Materials Project"}, "ground_state": {"method": "r²SCAN", "program": "dft", "energy_above_hull_meV_per_atom": 32, "magnetic_order": "antiferromagnetic", "kind_of_order_is_decided_in_this_method": false}, "notes_on_the_results": {"notes": ["The anisotropy is not settled, since spin–orbit coupling cants the spins or mixes the levels too strongly for second variation to hold. Second variation gives K = 55.46 MJ/m³, which isn't given as a value. Spin–orbit coupling is added to the collinear state by second variation. In r²SCAN the spin moments within atomic spheres are Nb ±0.05; Co ±0.66 and ±0.26 μB. The finest k-mesh has 4,320 points, with 167 empty bands and a smearing of 0.1 eV.", "The remaining notes are on the crystal's structure and ground state.", "The magnetic order is undecided, since the lowest states are too close to rank with confidence. DFT often gives a metal weak moments that the real one lacks, so this one's may not be real."]}, "run_times": {"this_calculation": ["r²SCAN single point with force-theorem magnetic anisotropy, 2 runs (24 atoms, 160 k-points, spin-polarised): 2.0 min and 6.1 min (1,280-point k-mesh for the non-self-consistent bands) on 16 vCPUs (AMD EPYC).", "r²SCAN single point with force-theorem magnetic anisotropy (24 atoms, 160 k-points, 4,320-point k-mesh for the non-self-consistent bands, spin-polarised): 11 min on 32 vCPUs (AMD EPYC).", "pymatgen, Ewald sums of magnetic dipoles: 1 s on 4 vCPUs (AMD EPYC).", "Together these used 8.0 vCPU-hours."]}}